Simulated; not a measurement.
{"formula": "C22H13BrO3", "space_group": "P-1", "property": "relaxed structure and formation energy", "method": {"name": "r²SCAN+rVV10", "program": "dft", "known_error": "On molecular and organic crystals with hydrogen in our tests, none with a Hubbard U, it put 14 formation energies 0.1 eV per atom below their measured enthalpies, and made volumes 5% too small, on average. Its competing phases and elements may have used any of our builds. Put on one zero, their energies agreed within 0.13 meV per atom in nine of ten, but about one magnetic run in fifty ended in another state."}, "notes": ["The hull is built from a list of measured and predicted phases of these elements, in the same method. Most of those were relaxed by a learned potential and then loosely by DFT, which in a few left the potential's cell as it was.", "The formation energy leaves out zero-point energy, which matters with so much hydrogen.", "The cohesive energy is relative to free atoms, and not to free molecules.", "An organic compound can lie far above the hull and still keep, since its bonds change only over high barriers.", "The groups are judged by their atoms' distances, and leave out bonds to metals.", "A label such as C1 counts that element's sites, in the structure's order.", "The formation energy is relative to graphite, H₂ molecules, O₂ molecules and solid Br₂.", "Our list of phases has no other structure of this formula, so none was compared."], "caution": "Some of these results are doubtful; see the notes after them.", "structure": {"cell": {"a": 6.825, "b": 10.139, "c": 12.382, "alpha": 75.17, "beta": 76.63, "gamma": 79.74}, "sites": [["C", "2i", 0.0317, 0.2475, 0.453], ["C", "2i", 0.0545, 0.6831, 0.4609], ["C", "2i", 0.0763, 0.8418, 0.5719], ["C", "2i", 0.1816, 0.7556, 0.0382], ["C", "2i", 0.1844, 0.8526, 0.0984], ["C", "2i", 0.2281, 0.79, 0.9195], ["C", "2i", 0.2365, 0.0803, 0.1129], ["C", "2i", 0.235, 0.9834, 0.0416], ["C", "2i", 0.2488, 0.7029, 0.398], ["C", "2i", 0.2698, 0.2203, 0.0517], ["C", "2i", 0.2689, 0.8637, 0.5089], ["C", "2i", 0.2751, 0.9201, 0.8618], ["C", "2i", 0.2801, 0.0193, 0.9215], ["C", "2i", 0.3123, 0.4706, 0.6594], ["C", "2i", 0.3178, 0.2556, 0.9369], ["C", "2i", 0.3272, 0.1583, 0.8671], ["C", "2i", 0.3413, 0.6223, 0.3106], ["C", "2i", 0.3558, 0.7958, 0.4214], ["C", "2i", 0.3691, 0.3914, 0.8636], ["C", "2i", 0.3929, 0.2209, 0.7557], ["C", "2i", 0.4334, 0.3664, 0.7424], ["C", "2i", 0.4471, 0.1683, 0.6509], ["H", "2i", 0.0261, 0.3881, 0.5584], ["H", "2i", 0.0075, 0.8953, 0.6395], ["H", "2i", 0.1422, 0.6542, 0.083], ["H", "2i", 0.1432, 0.8315, 0.1905], ["H", "2i", 0.1831, 0.2628, 0.4046], ["H", "2i", 0.1498, 0.4667, 0.6914], ["H", "2i", 0.2249, 0.7153, 0.8713], ["H", "2i", 0.2355, 0.4691, 0.8702], ["H", "2i", 0.3042, 0.9462, 0.7699], ["H", "2i", 0.3507, 0.9367, 0.5251], ["H", "2i", 0.3513, 0.4487, 0.5745], ["H", "2i", 0.3446, 0.5746, 0.652], ["H", "2i", 0.4876, 0.4286, 0.8896], ["O", "2i", 0.2128, 0.0432, 0.2171], ["O", "2i", 0.2487, 0.5453, 0.2862], ["O", "2i", 0.3403, 0.1019, 0.624], ["Br", "2i", 0.2508, 0.3499, 0.1402]], "relaxed_in": "r²SCAN+rVV10", "before_relaxation": {"source": "a measured one from the Crystallography Open Database", "space_group": "P-1", "cell": {"a": 6.925, "b": 10.158, "c": 12.532, "alpha": 75.76, "beta": 75.88, "gamma": 79.43}, "sites": [["C", "2i", 0.0242, 0.2506, 0.4545], ["C", "2i", 0.0642, 0.6815, 0.4589], ["C", "2i", 0.0787, 0.8392, 0.5707], ["C", "2i", 0.1848, 0.7582, 0.0352], ["C", "2i", 0.1858, 0.8543, 0.0952], ["C", "2i", 0.2323, 0.7911, 0.9184], ["C", "2i", 0.2335, 0.0823, 0.1107], ["C", "2i", 0.2349, 0.985, 0.0398], ["C", "2i", 0.2537, 0.7034, 0.3961], ["C", "2i", 0.2672, 0.2215, 0.051], ["C", "2i", 0.2672, 0.8636, 0.5071], ["C", "2i", 0.2797, 0.9204, 0.8611], ["C", "2i", 0.2819, 0.0195, 0.921], ["C", "2i", 0.3079, 0.468, 0.6643], ["C", "2i", 0.3154, 0.2558, 0.9378], ["C", "2i", 0.3277, 0.1587, 0.8677], ["C", "2i", 0.3487, 0.6237, 0.3071], ["C", "2i", 0.3556, 0.7976, 0.4192], ["C", "2i", 0.3645, 0.3921, 0.8656], ["C", "2i", 0.3921, 0.2195, 0.7585], ["C", "2i", 0.4288, 0.3663, 0.7453], ["C", "2i", 0.449, 0.1672, 0.6529], ["H", "2i", 0.006, 0.3807, 0.5573], ["H", "2i", 0.0198, 0.8838, 0.6315], ["H", "2i", 0.1517, 0.6695, 0.0735], ["H", "2i", 0.1528, 0.8319, 0.1751], ["H", "2i", 0.1552, 0.2654, 0.4123], ["H", "2i", 0.1639, 0.4673, 0.6961], ["H", "2i", 0.2323, 0.7242, 0.8771], ["H", "2i", 0.2454, 0.4627, 0.8723], ["H", "2i", 0.3107, 0.9416, 0.7811], ["H", "2i", 0.3365, 0.9261, 0.5238], ["H", "2i", 0.3409, 0.441, 0.5914], ["H", "2i", 0.3421, 0.5604, 0.654], ["H", "2i", 0.4749, 0.4222, 0.8872], ["O", "2i", 0.2081, 0.0468, 0.2134], ["O", "2i", 0.2563, 0.549, 0.2811], ["O", "2i", 0.3433, 0.1019, 0.6259], ["Br", "2i", 0.2466, 0.3515, 0.1389]]}}, "values": {"formation_energy_eV_per_atom": -0.087, "energy_above_hull_meV_per_atom": 238, "cohesive_energy_eV_per_atom": 5.47, "band_gap_eV": 1.79, "gap_is_direct": true, "least_direct_gap_eV": 1.79, "density_g_per_cm3": 1.68, "volume_Å3_per_atom": 10.25, "magnetic_order": "none", "covalent_groups_of_non_metals_per_formula_unit": {"C22H13BrO3": 1}, "dimensions_of_bonding": 0, "is_polar": false, "nearest_neighbours_Å": {"C–H": 1.08, "C–O": 1.22, "C–C": 1.35, "C–Br": 1.89}, "neighbours": {"C1, C2, C3, C4, C5, C6, C11 and C12": "1 H at 1.08 Å and 2 C at 1.38 to 1.40 Å (C–C–C 119 to 121°)", "C7, C17 and C22": "1 O at 1.22 to 1.23 Å and 2 C at 1.46 to 1.54 Å", "C8, C9, C13, C15, C16 and C18": "3 C at 1.35 to 1.49 Å", "C10": "2 C at 1.35 and 1.46 Å (122° apart) and 1 Br at 1.89 Å", "C14": "3 H at 1.09 Å and 1 C at 1.54 Å", "C19": "2 H at 1.09 and 1.10 Å (107° apart) and 2 C at 1.49 and 1.54 Å (C–C–C 105°)", "C20": "3 C (1 at 1.37, 1 at 1.47 and 1 at 1.51 Å)", "C21": "4 C (1 at 1.51 and 3 at 1.54 Å)", "H1, H2, H3, H4, H5, H6, H7, H8, H9, H10, H11, H12 and H13": "1 C at 1.08 to 1.10 Å", "O1, O2 and O3": "1 C at 1.22 to 1.23 Å", "Br": "1 C at 1.89 Å"}, "lowest_mixture_of_other_formulas": [{"formula": "C", "share_of_atoms": 0.526}, {"formula": "(H3O)Br·2H2O", "space_group": "Cc", "share_of_atoms": 0.282, "formation_energy_eV_per_atom": -0.978, "structure_is_from": "the Materials Project"}, {"formula": "CH4", "space_group": "I-43m", "share_of_atoms": 0.192, "formation_energy_eV_per_atom": -0.258, "structure_is_from": "the Materials Project"}], "energy_above_that_mixture_meV_per_atom": 238}, "measured": ["Measured at 103 K: a = 6.925 Å, b = 10.158 Å, c = 12.532 Å, α = 75.76°, β = 75.88° and γ = 79.43° (Kawamura et al., Organic letters, 2017; COD 1544981). The relaxed volume is 2.7% smaller. In the measured cell, the relaxed fractional coordinates put every atom but H within 0.08 Å of its measured place, and every H within 0.21 Å. A measured place of H is often rough, above all where it was found with X-rays, which hardly see H and put it too near the atom that it is bonded to."], "notes_on_the_results": {"notes": ["DFT reaches this structure both by itself and after a learned potential has taken the relaxation's first steps. No distortion of lower symmetry was looked for, except any that an order of spins or orbitals brings, so the crystal may be unstable against one.", "The strongest bonds, judged by their lengths, form separate C₂₂H₁₃O₃Br groups, and the shortest contact between those is H–O at 2.19 Å. Between atoms other than H it is O–Br at 3.00 Å.", "No moments survive from a start with parallel spins.", "The band gap is direct, at the zone-boundary point k = (0.5, 0, 0). The valence bands are as high at a point near k = (0.39, 0.04, 0.26), to within 0.01 eV. Here k is in the reciprocal axes of the conventional cell.", "In our tests on crystals of molecules, so narrow a gap in r²SCAN+rVV10 was typically 25 to 40% narrower than HSE06's, which may itself be too narrow."]}, "run_times": {"relaxation_and_ground_state": ["The learned potential PET-MAD, first guess at the structure, which DFT may not use (78 atoms): 65 s on 4 vCPUs (AMD EPYC).", "r²SCAN+rVV10 single point, 2 runs (78 atoms, spin-polarised): 24 s (12 k-points) and 24 s (18 k-points) on 16 vCPUs (Intel Xeon).", "r²SCAN+rVV10 relaxation, 4 runs (78 atoms): from 25 s (18 k-points, 2 steps) to 46 s (60 k-points, 2 steps) on 16 vCPUs (Intel Xeon), summing to 2.4 min.", "r²SCAN+rVV10 single point with band energies, 2 runs (78 atoms, 18 k-points): 27 s (bands at 38 k-points) and 51 s (bands at 84 k-points) on 16 vCPUs (Intel Xeon).", "Together these used 77 vCPU-minutes."]}}